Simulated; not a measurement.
{"formula": "CuMnI4", "space_group": "I-4", "property": "Bader charges", "method": {"name": "r²SCAN+U+rVV10 (U = 1.7 eV on Mn), with Bader's analysis of the density", "program": "our DFT code", "known_error": "In our tests on over 100 crystals, our DFT code's and VASP's mean charges of an element differed by 0.01 e in the median, and by about 0.3 e at most, in perchlorates, where our DFT code's match a calculation with all the electrons."}, "notes": ["A Bader charge is not an oxidation state: in a salt it's usually smaller, and in an alloy it also counts how the atoms share the space.", "Our own script averages the atoms' charges, and gives any maximum of the density on a bond between two like atoms of a non-metal or metalloid to those atoms.", "Electrons between the atoms, as in an electride, count as an atom's unless the density has a maximum there.", "The values leave out spin–orbit coupling.", "The remaining notes are on the crystal's structure and ground state.", "r²SCAN binds monovalent Cu in halides too weakly against divalent Cu and the metal, by 0.3 to 0.5 eV for each Cu atom in our tests against measurement. So it makes the real CuCl, CuBr and CuI unstable, and halides with less Cu too stable.", "r²SCAN+U+rVV10 can choose the wrong magnetic order, or give one to a crystal that really has none."], "caution": "The crystal's structure or ground state is in some doubt; see the notes after the results.", "values": {"mean_charges_e": {"Cu": 0.49, "Mn": 1.15, "I": -0.41}, "mean_basin_volumes_Å3": {"Cu": 15.7, "Mn": 16.0, "I": 44.8}}, "structure": {"cell": {"a": 6.115, "c": 11.273}, "sites": [["Cu", "2a", 0, 0, 0], ["Mn", "2c", 0, 0.5, 0.25], ["I", "8g", 0.2639, 0.2385, 0.1213]], "relaxed_in": "r²SCAN+U+rVV10 (U = 1.7 eV on Mn)", "starting_structure": "a calculated one from the Alexandria database"}, "ground_state": {"method": "r²SCAN+U+rVV10", "program": "our DFT code", "energy_above_hull_meV_per_atom": 75, "magnetic_order": "ferrimagnetic"}, "notes_on_the_results": {"notes": ["The remaining notes are on the crystal's structure and ground state.", "The Mn ions lie on a symmetry axis and, by a rough count from the net moment, may have their d level partly filled. Uniform strains that split it led to no clearly lower state, but no run started from a Jahn–Teller distortion that alternates from ion to ion. So r²SCAN+U+rVV10 could have missed a gap that needs such a distortion, or an order of the orbitals or charges.", "The crystal comes out as a metal with its U, which suits insulators: a U favours moments, and an order of charges or orbitals that would open a gap can be missed."]}, "run_times": {"this_property": ["Our DFT code, r²SCAN+U+rVV10 single point with Bader charges (6 atoms, 432 k-points, spin-polarised): 79 s on 16 vCPUs (Intel Xeon)."]}}